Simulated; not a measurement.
{"formula": "CsCdSnCl5", "space_group": "C2/c", "property": "electric field gradients and quadrupole couplings", "method": {"name": "r²SCAN+rVV10", "program": "dft", "known_error": "In our tests on 74 crystals, 83 quadrupole couplings of various elements lay typically 10% from the measured ones, and within 25% four times in five, though small ones can be far off."}, "notes": ["The gradients are for atoms at rest. Vzz is the tensor's principal value of largest size. A coupling is the size of eQVzz/h, for the isotope's tabulated quadrupole moment Q (Stone, IAEA, INDC(NDS)-0833, 2021). A site's number counts its element's sites in the structure's order.", "Spin–orbit coupling is left out, which can move the gradients at and beside Sn. In our tests it moved some heavy elements' by next to nothing, and Bi's in Bi₂Se₃ by over half.", "The remaining notes are on the crystal's structure and ground state.", "The gap of a halide in r²SCAN+rVV10 is typically 25 to 35% too narrow, by our tests."], "structure": {"cell": {"a": 9.167, "b": 12.704, "c": 9.959, "beta": 112.14}, "sites": [["Cs", "4e", 0, 0.3509, 0.25], ["Cd", "4e", 0, 0.6861, 0.25], ["Sn", "4a", 0, 0, 0], ["Cl", "4e", 0, 0.0857, 0.25], ["Cl", "8f", 0.112, 0.2077, 0.6044], ["Cl", "8f", 0.1842, 0.4255, 0.9482]], "relaxed_in": "r²SCAN+rVV10", "starting_structure": "a calculated one from the Alexandria database"}, "values": {"sites": {"Cs": {"Vzz_1e21_V_per_m2": 6.48, "asymmetry": 0.14, "isotope": "133Cs", "quadrupole_coupling_size_MHz": 0.538, "highest_NQR_line_MHz": 0.115}, "Cd": {"Vzz_1e21_V_per_m2": -4.62, "asymmetry": 0.66}, "Sn": {"Vzz_1e21_V_per_m2": -9.37, "asymmetry": 0.19}, "Cl1": {"Vzz_1e21_V_per_m2": 7.55, "asymmetry": 0.43, "Vzz_axis": "along c", "isotope": "35Cl", "quadrupole_coupling_size_MHz": 14.9, "highest_NQR_line_MHz": 7.68}, "Cl2": {"Vzz_1e21_V_per_m2": 10.2, "asymmetry": 0.47, "Vzz_axis": "at 15° to its shortest bond (to Cd)", "isotope": "35Cl", "quadrupole_coupling_size_MHz": 20.1, "highest_NQR_line_MHz": 10.4}, "Cl3": {"Vzz_1e21_V_per_m2": 10.7, "asymmetry": 0.35, "Vzz_axis": "at 12° to its shortest bond (to Cd)", "isotope": "35Cl", "quadrupole_coupling_size_MHz": 21.1, "highest_NQR_line_MHz": 10.8}}}, "ground_state": {"method": "r²SCAN+rVV10", "program": "dft", "energy_above_hull_meV_per_atom": 93, "magnetic_order": "none"}, "notes_on_the_results": {"notes": ["By Löwdin's projections, Cl1's p orbital along the axis of Vzz holds 1.70 electrons, and the two across it 1.88 each on average; Cl2's p orbital along the axis of Vzz holds 1.77 electrons, and the two across it 1.89 each on average; Cl3's p orbital along the axis of Vzz holds 1.77 electrons, and the two across it 1.90 each on average. These counts move charge from anions to cations, so they compare only between sites with like neighbours, and to about 0.03 electron. In our tests an imbalance of under 0.2 electron followed the gradient poorly."]}, "run_times": {"this_property": ["r²SCAN+rVV10 single point with electric field gradients (16 atoms, 84 k-points): 25 s on 16 vCPUs (Intel Xeon).", "r²SCAN+rVV10 single point (16 atoms, 84 k-points): 34 s on 16 vCPUs (Intel Xeon).", "Together these used 16 vCPU-minutes."]}}